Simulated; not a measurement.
{"formula": "K3Ta2AsS11", "space_group": "Cc", "property": "surface energy and band edges", "of": {"face": "(0 1 0)", "termination": "S, with 2 K at 0.31 Å beneath it as cut"}, "method": {"name": "r²SCAN on a slab, with HSE06 for the band edges that are marked so", "program": "dft", "known_error": "In our tests on ten faces, ionisation energies were on average 0.4 eV off in HSE06 and 0.8 in r²SCAN, and up to 1.1 and 1.7 too low (MgO), and seven faces' affinities 0.3 and 0.4 eV off on average, and up to 0.9 and 1.2; the surface energy is untested."}, "notes": ["The slab is bare and stoichiometric. A learned potential (PET-OMat) chose its cut and starting positions, from which r²SCAN relaxed it, with its middle held. A reconstruction may have been missed.", "The values leave out spin–orbit coupling.", "The remaining notes are on the crystal's structure and ground state.", "The gap in r²SCAN is typically 20 to 30% too narrow, by our tests."], "caution": "Some of these results are doubtful; see the notes after them.", "values": {"surface_energy_J_per_m2": 0.14, "ionisation_energy_eV": 5.05, "electron_affinity_eV": 2.91, "ionisation_energy_hse06_eV": 5.42, "electron_affinity_hse06_eV": 2.64, "gap_at_face_eV": 2.13, "tensile_surface_stress_averaged_over_directions_N_per_m": 0.1, "outer_atoms_move_out_from_slab_middle_A": {"S": 0.09}}, "structure": {"cell": {"a": 14.444, "b": 12.679, "c": 9.607, "beta": 99.81}, "sites": [["K", "4a", 0, 0.0661, 0], ["K", "4a", 0.1236, 0.413, 0.7592], ["K", "4a", 0.2455, 0.0709, 0.6598], ["Ta", "4a", 0.1998, 0.23, 0.2801], ["Ta", "4a", 0.3892, 0.2914, 0.098], ["As", "4a", 0.4626, 0.1496, 0.8344], ["S", "4a", 0.0368, 0.1667, 0.6865], ["S", "4a", 0.0974, 0.3024, 0.0721], ["S", "4a", 0.1176, 0.3488, 0.4263], ["S", "4a", 0.1327, 0.0803, 0.3324], ["S", "4a", 0.2048, 0.2047, 0.0263], ["S", "4a", 0.3028, 0.4562, 0.0386], ["S", "4a", 0.3077, 0.4066, 0.2444], ["S", "4a", 0.3315, 0.2506, 0.4795], ["S", "4a", 0.3668, 0.1666, 0.3103], ["S", "4a", 0.4001, 0.3104, 0.844], ["S", "4a", 0.4066, 0.0993, 0.0324]], "relaxed_in": "r²SCAN", "starting_structure": "a measured one from the Crystallography Open Database", "slab": {"atoms": 102, "thickness_A": 19.0, "surface_cell": {"a": 9.61, "b": 14.44, "gamma": 80.2}}}, "ground_state": {"method": "r²SCAN", "program": "dft", "energy_above_hull_meV_per_atom": 0, "magnetic_order": "none"}, "notes_on_the_results": {"notes": ["The face is weakly bound and r²SCAN lacks long-range dispersion forces, so its surface energy may be too low.", "The cut breaks 14.6 K–S (3.16 to 3.75 Å) bonds per nm², besides 2.9 K–S (3.98 to 4.02 Å) and 1.5 K–As (3.94 Å) contacts, for the two new faces together.", "Another cut of this face gives 0.2 J/m².", "The remaining notes are on the crystal's structure and ground state.", "Its volume ends 5% larger than in the measured structure from which it began, which is beyond the usual error."]}, "run_times": {"this_property": ["The learned potential PET-OMat, first guess at the structure, which DFT may not use (34 atoms): 16 s on 4 vCPUs (AMD EPYC).", "The learned potential PET-OMat, screening and relaxations of candidate slabs, 4 runs (at most 128 atoms): from 81 s (1 face) to 8.2 min (13 faces) on 16 vCPUs, summing to 13 min.", "r²SCAN relaxation in a fixed cell, 6 runs (4 k-points, cell with vacuum): from 67 s (68 atoms, 8 steps) to 3.1 min (102 atoms, 11 steps) on 16 vCPUs (Intel Xeon), summing to 12 min.", "r²SCAN single point, 26 runs: from 18 s (34 atoms, 24 k-points) to 11 min (102 atoms, 36 k-points, cell with vacuum) on 16 vCPUs (Intel Xeon), summing to 74 min.", "r²SCAN single point with band energies, 3 runs (102 atoms, bands at 14 k-points, cell with vacuum): from 3.8 min to 4.7 min (both of those: 6 k-points) on 16 vCPUs (Intel Xeon), summing to 13 min.", "r²SCAN single point with band energies, 2 runs (34 atoms, 12 k-points, bands at 1 k-point): 49 s each on 4 vCPUs (Intel Xeon).", "HSE06 single point with band energies (34 atoms, 12 k-points, bands at 3 k-points): 68 s on 32 vCPUs (Intel Xeon).", "HSE06 single point, 3 runs (68 atoms, cell with vacuum): from 1.7 min (2 k-points) to 5.1 min (4 k-points) on 16 vCPUs (Intel Xeon), summing to 9.5 min.", "Together these used 33 vCPU-hours.", "These runs were for 8 cuts of its faces together."]}}